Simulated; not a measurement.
{"formula": "CrO2", "space_group": "P4_2/mnm", "property": "relaxed structure and ground state", "method": {"name": "SCAN", "program": "VASP 6.6.1", "in_general": "The crystal is relaxed with density functional theory in VASP, a plane-wave PAW code, using SCAN, a meta-GGA functional, with spin. DFT starts from a learned potential's guess (PET-MAD or PET-OMat) where that lies near the starting structure, and from the starting structure too where the guess goes far. A few collinear magnetic orders are tried wherever a moment survives, and the relaxation keeps the starting symmetry unless such an order lowers it. All this is at 0 K, for perfectly ordered crystals, without zero-point energy, spin–orbit coupling, a Hubbard U or long-range dispersion forces. VASP gives the energies, forces and stresses, and our own optimiser moves the atoms and the cell, with the stress corrected for the finite cutoff.", "caveats": ["The ground state's runs didn't search the filling of the open d or f shell, so a state of lower energy, perhaps with a gap, may have been missed."]}, "values": {"volume_Å3_per_atom": 9.38, "density_g_per_cm3": 4.96, "formation_energy_eV_per_atom": -2.237, "band_gap_eV": 0.0, "magnetic_order": "ferromagnetic", "net_spin_moment_μB_per_formula_unit": 2.0, "largest_atomic_spin_moment_μB": 1.81}, "structure": {"cell": {"a": 4.398, "c": 2.909}, "sites": [["Cr", "2a", 0, 0, 0], ["O", "4f", 0.3025, 0.3025, 0]], "relaxed_in": "SCAN", "starting_structure": "a measured one from the Crystallography Open Database", "before_relaxation": {"space_group": "P4_2/mnm", "cell": {"a": 4.421, "c": 2.917}, "sites": [["Cr", "2a", 0, 0, 0], ["O", "4f", 0.301, 0.301, 0]]}}, "measured": ["Measured at an unlisted temperature: a = 4.421 Å and c = 2.917 Å (Baur and Khan, Acta Crystallographica B, 1971; COD 9007540). The relaxed volume is 1.3% smaller. In the measured cell, the relaxed fractional coordinates put every atom within 0.01 Å of its measured place."], "notes_on_the_results": {"notes": ["Relaxed CrO₂: space group P4_2/mnm, 6 atoms in the primitive cell, 9.38 Å³ per atom, 4.96 g/cm³", "Neighbours: Cr has 6 O (2 at 1.88 and 4 at 1.90 Å) [CrO₆ octahedron, angles 80 to 100°]. O has 3 Cr (1 at 1.88 and 2 at 1.90 Å). The shortest Cr–Cr distance is 2.91 Å.", "Formation energy: −2.237 eV per atom, from antiferromagnetic bcc Cr (space group Im-3m) and O₂ molecules.", "Magnetism: ferromagnetic, with a net moment of 2.00 μB per formula unit (μ₀M = 0.829 T). The moments within atomic spheres, whose radii are about 0.4 of each atom's shortest bond and so grow with it, are Cr 1.81, O −0.10 μB.", "This is the lowest state found from 16 collinear starts. On the structure relaxed from parallel spins, rougher runs with fewer k-points give the states these energies in meV per Cr, by the share of Cr–Cr pairs that are opposed: parallel, 0; half at 2.91 Å, 1/4 at 3.43 Å and none at 4.40 Å, +72; half at 2.91 Å, 1/4 at 3.43 Å and 1/4 at 4.40 Å, +77; none at 2.91 Å, half at 3.43 Å and half at 4.40 Å, +81; all at 2.91 Å, half at 3.43 Å and half at 4.40 Å, +170. With each relaxed and with the full k-points, the best other state of short period (none at 2.91 Å, half at 3.43 Å and all at 4.40 Å) lies 144 meV per Cr higher. An order that turns over less often, as with two layers up and two down, or unevenly, as with one spin in four, lies closer to parallel spins, at +63 meV per Cr with the full k-points, but isn't counted as the best other state. The list leaves out further states, from +162 up.", "Band gap (SCAN): none, so it is a metal. Its electrons could fill whole bands, but these overlap the next by at least 0.90 eV. The density of states at the Fermi level, averaged over about 0.1 eV, is 0.15 per eV per atom. Its spin polarisation is 100%, in favour of the majority spin. It is a half-metal: the minority spin has a gap of 2.46 eV, with the Fermi level 0.88 eV above the gap's lower edge."]}, "run_times": {"this_calculation": ["VASP, SCAN single point, 22 runs: from 45 s (6 atoms, 216 k-points, light settings) to 12 min (24 atoms, 72 k-points, spin-polarised, light settings) on 4 vCPUs, summing to 1.9 h.", "VASP, SCAN single point, 5 runs (spin-polarised): from 9.0 min (12 atoms, 400 k-points) to 16 min (12 atoms, 420 k-points) on 16 vCPUs, summing to 66 min.", "The learned potential PET-OMat, finite-difference Hessian to precondition DFT's relaxation, 6 runs: from 7 s to 12 s (both of those: 12 atoms) on 4 vCPUs (AMD EPYC), summing to 53 s.", "VASP, SCAN relaxation, 6 runs (spin-polarised): from 5.7 min (6 atoms, 784 k-points, 3 steps) to 50 min (12 atoms, 192 k-points, 6 steps) on 16 vCPUs, summing to 2.4 h.", "VASP, SCAN single point with band energies (6 atoms, 784 k-points, bands at 234 k-points, spin-polarised): 6.0 min on 16 vCPUs (AMD EPYC).", "Together these used 65 vCPU-hours."]}}